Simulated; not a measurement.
{"formula": "Y5Bi", "space_group": "Cmmm", "property": "electric field gradients and quadrupole couplings", "method": {"name": "r²SCAN", "program": "dft", "known_error": "In our tests on 74 crystals, none a known magnet or with a U, 83 quadrupole couplings lay typically 10% from the measured ones, but small ones can be far off, and in four salts with nearly degenerate d orbitals Fe's Mössbauer splittings were mostly 1.6 to 3 times too large."}, "notes": ["The gradients are for atoms at rest. Vzz is the tensor's principal value of largest size. A coupling is the size of eQVzz/h, for the isotope's tabulated quadrupole moment Q (Stone, IAEA, INDC(NDS)-0833, 2021, and for Bi arXiv:2503.19488). A site's number counts its element's sites in the structure's order. The gradients are calculated with harder PAW data than usual, which can change the gradients at elements other than Bi by about a tenth.", "Spin–orbit coupling is left out, which can move the gradients at and beside Bi. In our tests it moved some heavy elements' by next to nothing, and Bi's in Bi₂Se₃ by over half.", "The gradients are those of the magnetic state, whose order, uneven filling of the orbitals or slight distortion can give a site a gradient or an asymmetry that the structure's symmetry forbids. Where it makes a site's atoms differ, the largest is given. An NQR line leaves out the hyperfine field of that order, which would split it.", "The remaining notes are on the crystal's structure and ground state.", "r²SCAN can give a metal moments that are too large, or that the real one lacks, and can choose the wrong order."], "caution": "Some of these results are doubtful; see the notes after them.", "structure": {"cell": {"a": 4.859, "b": 15.384, "c": 4.986}, "sites": [["Y", "2a", 0, 0, 0], ["Y", "4i", 0, 0.3278, 0], ["Y", "4j", 0, 0.1613, 0.5], ["Bi", "2c", 0.5, 0, 0.5]], "relaxed_in": "r²SCAN", "starting_structure": "a calculated one from the Alexandria database"}, "values": {"sites": {"Y1": {"Vzz_1e21_V_per_m2": -8.94, "asymmetry": 0.01}, "Y2": {"Vzz_1e21_V_per_m2": 2.36, "asymmetry": 0.99}, "Y3": {"Vzz_1e21_V_per_m2": 2.12, "asymmetry": 1.0}, "Bi": {"Vzz_1e21_V_per_m2": -7.08, "asymmetry": 0.29, "Vzz_axis": "along a", "isotope": "209Bi", "quadrupole_coupling_size_MHz": 72.3, "highest_NQR_line_MHz": 12.0}}}, "ground_state": {"method": "r²SCAN", "program": "dft", "energy_above_hull_meV_per_atom": 130, "magnetic_order": "ferromagnetic"}, "notes_on_the_results": {"notes": ["By Löwdin's projections, Bi's p orbital along the axis of Vzz holds 1.29 electrons, and the two across it 1.27 each on average. These counts move charge from anions to cations, so they compare only between sites with like neighbours, and to about 0.03 electron. In our tests an imbalance of under 0.2 electron followed the gradient poorly.", "At Y1, Y2 and Y3, a coarser mesh of k-points may change the gradient by up to a quarter, or by 0.04 × 10²¹ V/m² where it is small.", "Where the asymmetry is near 1, Vzz's sign and axis say little."]}, "run_times": {"this_property": ["r²SCAN single point with electric field gradients, 2 runs (6 atoms, spin-polarised, 800 eV cutoff): 2.7 min (972 k-points) and 3.7 min (2,112 k-points) on 16 vCPUs.", "r²SCAN single point (6 atoms, 480 k-points, spin-polarised): 62 s on 4 vCPUs (AMD EPYC).", "Together these used 1.8 vCPU-hours."]}}